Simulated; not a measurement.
{"material": "P2₁3 CoSi(100) on Pnma TiB(001)", "family": "joints between two conductors", "design": {"substrate": "TiB", "film": "CoSi", "fit": 1}, "method": "One abrupt interface between two stoichiometric slabs in vacuum, at 0 K, with the film strained to the substrate. Indices are on the axes of each space group's standard setting. Each crystal was relaxed beforehand in r²SCAN+rVV10 in VASP. The learned potential PET-MAD ranked its faces and endings, and with D3 chose the arrangement, and but for magnetic metals and some other magnets set the film's thinning and inner displacements and each slab's far face, which DFT holds as they are. r²SCAN+rVV10 in our DFT code (PAW, 480 eV, dipole correction) relaxed up to 6 Å on each side of the interface, and the same atoms of each slab alone, for up to three pairs of endings. The values are those of the pair with the highest work of separation less the cost of its two cuts, which is the potential's less what the bare slabs gain in DFT.", "check_against_measurements": {"summary": "The works were compared with published values for 30 pairs. The 6 pairs of solid elements, whose values rest on estimated surface energies, were 0.27 J/m² off (root mean square), but the 24 of a metal on a carbide, nitride or boride, mostly measured as liquid drops and then raised by 28% (the median by which the solid metals' calculated surface energies exceed their liquids' measured surface tensions), were 1.3 J/m² too high on average, and their differences hardly beat predicting none (1.15 against 1.26 J/m²). The work functions of 41 faces, nearly all of elements, were 0.31 eV off, and 0.11 eV too low on average. Works between other compounds, and the distance, are unchecked. About a fifth of the library was added after this comparison: most of its magnets, ordered alloys and semimetals, every crystal of over 24 atoms, and those with Pr, Nd or a noble gas.", "properties": {"work of separation": {"bar": "missed, with an error in a change of 1.18 J/m², against a bar of 0.45 and 1.44 for predicting no change", "least_change_taken_as_resolved": "1.45 J/m²"}, "contact potential": {"bar": "missed, with an error in a change of 0.41 eV, against a bar of 0.30 and 0.82 for predicting no change", "least_change_taken_as_resolved": "0.45 eV"}}}, "warnings": ["Nothing tests how far the two crystals would react in time, or whether this interface could be grown. Other faces, endings or oxygen contents can give very different values."], "substrate": {"formula": "TiB", "space_group": "Pnma", "lattice_lengths_A": [6.101, 3.047, 4.554], "face": "(001)", "cells_in_the_ending": 1, "outer_planes_before_relaxing": "TiB, TiB at 1.1 Å, TiB at 2.3 Å", "on_the_relaxed_bare_face": "each element's outermost atom lies at a depth of 0.0 Å for Ti and 0.3 Å for B", "bare_work_function_eV": 3.8}, "film": {"formula": "CoSi", "space_group": "P2_13", "lattice_lengths_A": [4.376, 4.376, 4.376], "face": "(100)", "cells_in_the_ending": 1, "outer_planes_before_relaxing": "CoSi, CoSi at 0.9 Å, CoSi at 2.2 Å", "on_the_relaxed_bare_face": "each element's outermost atom lies at a depth of 0.0 Å for Si and 0.0 Å for Co", "note": "The lattice lengths are the unstrained crystal's, and the bare levels the strained film's.", "bare_work_function_eV": 4.6}, "fit": "2 cells of CoSi(100) on 2 of TiB(001), with [01-1] along [010], in 37.2 Å² and 96 atoms; the film is strained by −1.4% and −1.5% in the plane and +1.4% along its normal", "values": {"work_of_separation_J_per_m2": 4.03, "shortest_distance_across_A": 2.02, "contact_potential_eV": 0.8}, "standard_errors": {"work_of_separation_J_per_m2": 0.16, "contact_potential_eV": 0.11, "shortest_distance_across_A": 0.01}, "definitions": {"work_of_separation_J_per_m2": "The energy to part the interface into two relaxed slabs, with the film still strained.", "shortest_distance_across_A": "The shortest distance between an atom of the substrate and one of the film.", "contact_potential_eV": "The film's work function less the substrate's, on the bare faces that join.", "standard_errors": "Rough allowances for tied endings, a field in a slab, charge in r²SCAN's bands or a semimetal's gap on the k-mesh. They aren't statistical, and leave out the method's own error."}, "search": ["the learned potential PET-MAD, with D3's dispersion, relaxed 48 placings of 3 pairs of endings, and has a work of separation of 4.34 J/m² for this one", "TiB ends, before relaxing and in one cell of its face, in TiB, TiB at 1.1 Å, TiB at 2.3 Å", "CoSi ends, before relaxing and in one cell of its face, in CoSi, CoSi at 0.9 Å, CoSi at 2.2 Å", "CoSi is chiral, and the search may have laid it in either hand"], "other_endings": ["in the same DFT with TiB ending in TiB, TiB at 1.3 Å, TiB at 2.3 Å, which ranks 0.25 J/m² behind: contact potential +1.02 eV and work of separation 3.71 J/m², with a bare work function of 3.58 eV for TiB and Si–B nearest across (its joined cell's furthest atom, of Si, moved 0.84 Å)", "in the same DFT with TiB ending in B, TiB at 1.0 Å, TiB at 2.2 Å, which ranks 0.39 J/m² behind: contact potential +0.73 eV and work of separation 3.83 J/m², with a bare work function of 3.87 eV for TiB and Si–B nearest across (its joined cell's furthest atom, of B, moved 0.25 Å)", "another pair of endings ties with the first, in this ranking or in the potential's alone, so its values could have come first"], "bonding": "shortest distance across 2.02 Å (Si–B, the film's atom first); contacts within 1.17 times their covalent radii and 0.7 Å of both atoms' shortest: Si–B 2.7 per nm² at 2.02 Å, Co–B 2.7 per nm² at 2.14 Å, Co–Ti 10.8 per nm² at 2.36–2.62 Å, Si–Ti 10.8 per nm² at 2.43–2.90 Å", "structure": {"cell_A": [[6.094, 0.0, 0.0], [0.0, 6.101, 0.0], [0.0, 0.0, 40.32]], "symbols": "Ti B B Ti Ti B B Ti Ti B B Ti Ti B B Ti Ti B B Ti Ti B B Ti Ti B B Ti Ti B B Ti Ti B B Ti Ti B B Ti Ti B B Ti Ti B B Ti Co Si Si Co Co Si Si Co Co Si Si Co Co Si Si Co Co Si Si Co Co Si Si Co Co Si Si Co Co Si Si Co Co Si Si Co Co Si Si Co Co Si Si Co Co Si Si Co", "substrate_atoms": 48, "positions_from_the_learned_potential_A": [[2.28, 4.27, 7.18], [0.76, 5.84, 7.46], [2.28, 0.2, 8.13], [0.76, 1.95, 8.29], [0.76, 4.99, 9.51], [2.28, 3.22, 9.55], [0.76, 2.86, 10.46], [2.29, 1.08, 10.57], [2.29, 4.13, 11.74], [0.76, 5.92, 11.84], [2.29, 0.18, 12.74], [0.76, 1.97, 12.84], [0.76, 5.02, 14.01], [2.29, 3.23, 14.11], [0.76, 2.87, 15.01], [2.28, 1.08, 15.12], [2.28, 4.16, 16.27], [0.76, 5.91, 16.43], [2.28, 0.19, 17.33], [0.76, 1.96, 17.34], [0.72, 5.09, 18.71], [2.27, 3.28, 18.5], [0.81, 2.9, 19.37], [2.32, 1.19, 19.61], [5.33, 4.27, 7.18], [3.81, 5.84, 7.46], [5.33, 0.2, 8.13], [3.81, 1.95, 8.29], [3.81, 4.99, 9.51], [5.33, 3.22, 9.55], [3.81, 2.86, 10.46], [5.33, 1.08, 10.57], [5.33, 4.13, 11.74], [3.81, 5.92, 11.84], [5.33, 0.18, 12.74], [3.81, 1.97, 12.84], [3.81, 5.02, 14.01], [5.33, 3.23, 14.11], [3.81, 2.87, 15.01], [5.33, 1.08, 15.12], [5.34, 4.16, 16.28], [3.81, 5.91, 16.42], [5.32, 0.19, 17.31], [3.81, 1.97, 17.3], [3.82, 5.05, 18.67], [5.36, 3.28, 18.53], [3.79, 2.9, 19.24], [5.29, 1.38, 19.73], [5.31, 3.24, 33.07], [4.36, 1.14, 33.14], [0.78, 1.76, 32.47], [2.87, 2.66, 32.23], [5.06, 1.73, 30.95], [2.89, 0.79, 30.97], [3.48, 3.27, 30.14], [4.42, 5.44, 30.06], [5.31, 3.28, 28.79], [4.42, 1.17, 28.75], [0.79, 1.75, 27.93], [2.9, 2.63, 27.88], [5.06, 1.74, 26.58], [2.9, 0.8, 26.54], [3.47, 3.27, 25.72], [4.42, 5.44, 25.67], [5.29, 3.28, 24.42], [4.42, 1.17, 24.35], [0.79, 1.75, 23.55], [2.9, 2.65, 23.49], [5.06, 1.77, 22.28], [2.93, 0.81, 22.14], [3.5, 3.29, 21.18], [4.44, 5.53, 21.2], [2.27, 0.19, 33.07], [1.31, 4.19, 33.14], [3.82, 4.81, 32.47], [5.92, 5.71, 32.23], [2.01, 4.78, 30.95], [5.94, 3.84, 30.97], [0.43, 0.22, 30.14], [1.37, 2.39, 30.06], [2.26, 0.23, 28.79], [1.38, 4.22, 28.75], [3.84, 4.8, 27.93], [5.95, 5.68, 27.88], [2.02, 4.79, 26.58], [5.94, 3.85, 26.54], [0.43, 0.21, 25.72], [1.37, 2.38, 25.68], [2.26, 0.22, 24.4], [1.37, 4.21, 24.31], [3.87, 4.8, 23.48], [5.95, 5.66, 23.47], [2.04, 4.78, 22.2], [5.86, 3.89, 21.94], [0.55, 0.16, 21.35], [1.32, 2.4, 21.41]], "relaxed_positions_A": [[2.28, 4.27, 7.18], [0.76, 5.84, 7.46], [2.28, 0.2, 8.13], [0.76, 1.95, 8.29], [0.76, 4.99, 9.51], [2.28, 3.22, 9.55], [0.76, 2.86, 10.46], [2.29, 1.08, 10.57], [2.29, 4.13, 11.74], [0.76, 5.92, 11.84], [2.29, 0.18, 12.74], [0.76, 1.97, 12.84], [0.76, 5.02, 14.01], [2.29, 3.23, 14.11], [0.76, 2.87, 15.02], [2.29, 1.08, 15.12], [2.29, 4.17, 16.27], [0.77, 5.91, 16.45], [2.29, 0.18, 17.34], [0.77, 1.97, 17.33], [0.73, 5.09, 18.71], [2.28, 3.29, 18.47], [0.82, 2.91, 19.37], [2.33, 1.21, 19.64], [5.33, 4.27, 7.18], [3.81, 5.84, 7.46], [5.33, 0.2, 8.13], [3.81, 1.95, 8.29], [3.81, 4.99, 9.51], [5.33, 3.22, 9.55], [3.81, 2.86, 10.46], [5.33, 1.08, 10.57], [5.33, 4.13, 11.74], [3.81, 5.92, 11.84], [5.33, 0.18, 12.74], [3.81, 1.97, 12.84], [3.81, 5.02, 14.01], [5.33, 3.23, 14.11], [3.81, 2.87, 15.01], [5.34, 1.08, 15.12], [5.35, 4.16, 16.28], [3.81, 5.91, 16.44], [5.34, 0.19, 17.32], [3.82, 1.97, 17.31], [3.86, 5.04, 18.69], [5.37, 3.28, 18.5], [3.79, 2.91, 19.24], [5.33, 1.39, 19.72], [5.25, 3.25, 33.13], [4.29, 1.15, 33.2], [0.71, 1.76, 32.53], [2.81, 2.67, 32.29], [4.99, 1.74, 31.01], [2.83, 0.8, 31.03], [3.42, 3.28, 30.2], [4.35, 5.45, 30.12], [5.24, 3.28, 28.85], [4.36, 1.18, 28.81], [0.73, 1.76, 27.99], [2.84, 2.64, 27.94], [5.0, 1.75, 26.64], [2.83, 0.8, 26.6], [3.41, 3.28, 25.78], [4.37, 5.44, 25.72], [5.23, 3.28, 24.44], [4.36, 1.17, 24.39], [0.74, 1.76, 23.58], [2.85, 2.66, 23.5], [5.03, 1.77, 22.28], [2.88, 0.81, 22.18], [3.49, 3.31, 21.2], [4.41, 5.56, 21.2], [2.21, 0.2, 33.13], [1.25, 4.2, 33.2], [3.76, 4.81, 32.53], [5.86, 5.72, 32.29], [1.95, 4.79, 31.01], [5.88, 3.85, 31.03], [0.37, 0.23, 30.2], [1.31, 2.4, 30.12], [2.2, 0.23, 28.85], [1.31, 4.23, 28.81], [3.78, 4.81, 27.99], [5.88, 5.69, 27.94], [1.96, 4.8, 26.64], [5.88, 3.85, 26.6], [0.37, 0.22, 25.77], [1.31, 2.39, 25.73], [2.2, 0.23, 24.43], [1.32, 4.22, 24.35], [3.81, 4.81, 23.53], [5.89, 5.67, 23.49], [2.0, 4.78, 22.22], [5.84, 3.9, 21.97], [0.53, 0.15, 21.36], [1.3, 2.41, 21.4]], "largest_force_eV_per_A": 0.021}, "run_times": ["structure search with the learned potential PET-MAD and D3 (96 atoms): 269 s on 16 vCPUs (AMD EPYC).", "r²SCAN+rVV10 relaxation of a slab in our DFT code, 7 runs (48 to 96 atoms): 48 to 355 s each on 16 vCPUs (AMD EPYC).", "r²SCAN+rVV10 single point of a slab in our DFT code, 7 runs (48 to 96 atoms): 18 to 218 s each on 16 vCPUs (AMD EPYC)."]}